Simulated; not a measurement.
{"formula": "Mg2CrPd9", "space_group": "P4/mmm", "property": "altermagnetism and spin splitting", "method": {"name": "r²SCAN", "program": "dft", "known_error": "Its classing of a given order agreed with a second analysis for all 137 antiferromagnets in our tests, so it is as sure as the calculated order and structure."}, "notes": ["In the calculated order, spins are opposed in all of the Cr–Cr pairs at 3.91 Å and in none at 5.53 Å. The real crystal's pattern can be another.", "The remaining notes are on the crystal's structure and ground state.", "r²SCAN puts the magnetic metals Cr, Fe and Co too low in energy beside many of their compounds, so one that has been made can seem unstable, most of all where that element is among its competing phases.", "r²SCAN can give a metal moments that are too large, or that the real one lacks, and can choose the wrong order."], "structure": {"cell": {"a": 3.913, "c": 11.782}, "sites": [["Mg", "2g", 0, 0, 0.3336], ["Cr", "1a", 0, 0, 0], ["Pd", "1c", 0.5, 0.5, 0], ["Pd", "2e", 0, 0.5, 0.5], ["Pd", "2h", 0.5, 0.5, 0.3316], ["Pd", "4i", 0, 0.5, 0.1637]], "relaxed_in": "r²SCAN", "starting_structure": "a calculated one from the Alexandria database"}, "values": {"is_altermagnet": false, "largest_spin_moment_within_a_sphere_μB": 3.4}, "ground_state": {"method": "r²SCAN", "program": "dft", "energy_above_hull_meV_per_atom": 3, "magnetic_order": "antiferromagnetic"}, "notes_on_the_results": {"notes": ["It isn't an altermagnet, since a translation takes one spin's atoms to the other's, which makes the two spins' bands the same at every k-point. None of the orders that were searched is one."]}}